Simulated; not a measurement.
{"formula": "Pr4CuO7", "space_group": "C2/m", "property": "refractive index and optical absorption", "method": {"name": "r²SCAN by independent particles, moved to HSE06's gap, without excitons, local fields, phonons or spin–orbit coupling", "program": "our DFT code", "known_error": "We have no test on magnets or with 4f electrons held in the core, and in our tests on 54 other crystals with direct gaps over 1.2 eV, it missed the refractive index measured below the gap by 3% on average."}, "notes": ["The onsets share the error of HSE06's gap. In our tests on nine magnetic oxides of copper, HSE06's gap was always wider than the measured one, by 1.4 eV on average.", "The remaining notes are on the crystal's structure and ground state.", "Pr is calculated as trivalent, with its 4f electrons held in the core, so their moment and levels are left out. Its PAW file is pslibrary's, regenerated with an added f projector that was set by agreement with VASP.", "Pr's filled 4f level can really lie above the anions' bands, and narrow the gap greatly.", "r²SCAN can choose the wrong magnetic order, or give one to a crystal that really has none."], "caution": "Some of these results are doubtful; see the notes after them.", "values": {"refractive_index_at_long_wavelengths": 2.11, "electronic_permittivity": 4.46, "refractive_index_at_589_nm": 2.21, "refractive_index_at_589_nm_by_polarisation": {"at 64° from c": 1.99, "at 21° from a": 2.08, "along b": 2.52}, "birefringence_at_long_wavelengths": 0.368, "birefringence_at_589_nm": 0.537, "abbe_number": 12, "onset_of_direct_absorption_at_1_per_μm_eV": 3.4, "onset_above_band_gap_eV": 0.08, "onset_of_direct_absorption_at_10_per_μm_eV": 3.4, "direct_absorption_at_589_nm_per_μm": 0, "efficiency_of_an_ideal_solar_cell_0.5_μm_thick_by_direct_absorption_percent": 1.7}, "structure": {"cell": {"a": 13.259, "b": 4.019, "c": 9.153, "beta": 133.2}, "sites": [["Pr", "4i", 0.2566, 0, 0.8492], ["Pr", "4i", 0.4167, 0, 0.6144], ["Cu", "2a", 0, 0, 0], ["O", "2b", 0, 0.5, 0], ["O", "4i", 0.0842, 0, 0.8944], ["O", "4i", 0.2045, 0, 0.5552], ["O", "4i", 0.3667, 0, 0.2989]], "relaxed_in": "r²SCAN", "starting_structure": "a calculated one from the Alexandria database"}, "ground_state": {"method": "r²SCAN", "program": "our DFT code", "energy_above_hull_meV_per_atom": 2, "magnetic_order_without_4f_moments": "antiferromagnetic"}, "notes_on_the_results": {"notes": ["Every transition is moved up by 2.20 eV, which makes the least direct gap 3.40 eV, as in HSE06. The band gap in HSE06 is 3.32 eV, and without phonons nothing is absorbed between the two.", "The transition across r²SCAN's least direct gap is allowed: its Kane energy 2|p|²/m is 1.13 eV, as a mean over polarisations.", "Some polarisation reaches 1 per μm at 3.40 eV, and at 4.83 eV all of them do, a spread of 1.43 eV. The first polarisation lies along b and the last at 65° from c, 90° apart.", "Up to 10 eV, the mean ε₂, smoothed by 0.1 eV, has peaks of 7.1 at 3.5 eV, 1.1 at 5.1 eV and 2.0 at 6.6 eV.", "The shift exceeds the gap that it corrects, so the strength of the absorption near the edge is uncertain. Where that absorption is strong, the index is uncertain too, even at long wavelengths. In a magnet one shift for all transitions is crude, and those within an ion's own shell, which colour many such crystals, are missing. The 4f electrons of Pr are held in the core, so every transition from or to them is missing, and the real crystal can absorb light below these onsets.", "The remaining notes are on the crystal's structure and ground state.", "Without a U, the gap in r²SCAN of a compound with moments on an open d shell can be several times too narrow."]}, "run_times": {"this_property": ["Our DFT code, HSE06 single point with band energies (24 atoms, 18 k-points, bands at 8 k-points, spin-polarised): 14 min on 16 vCPUs (Intel Xeon).", "Our DFT code, r²SCAN single point with independent-particle optics, 2 runs (24 atoms, 112 k-points, spin-polarised): 77 s (1 k-point for the optics, 72 empty bands) and 31 min (115 empty bands, k·p interpolation between the k-points) on 16 vCPUs (Intel Xeon).", "Together these used 12 vCPU-hours."]}}